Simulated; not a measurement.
{"formula": "Rb3Sr2UO6", "space_group": "C2/m", "property": "phonon spectrum", "method": {"name": "harmonic phonons by finite displacements in r²SCAN+U", "program": "The DFT code for the forces and phonopy 4.13 for the interpolation, with our own scripts for the force constants and sums", "known_error": "In our tests of r²SCAN on magnetic insulators, mostly with a U, the highest optical frequency at Γ, without any longitudinal shift, was typically 1% from the measured one and at worst 35% (17 crystals), and the entropy, which lacks the spins' part, up to 22% too low (4)."}, "notes": ["The force constants are from frozen waves at 6 distinct wavevectors, on a superlattice that is at least 12 Å across.", "The LO–TO splitting is from Born charges and ε∞ found by perturbation theory with PBEsol+U, on the crystal as relaxed in PBEsol+U, with a U of 4 eV on uranium, so the longitudinal modes and the highest frequency are less sure than the rest.", "The sums over the modes are given whether or not the crystal survives to each temperature, and leave out anharmonicity, thermal expansion and the spins' part.", "An instability between the calculated wavevectors could be missed, as could a weak one to a uniform strain.", "The Debye temperature is that of a Debye spectrum with the same mean frequency, and can lie far from the usual one, which rests on the sound waves.", "The dispersion's lines are in the reciprocal axes of the conventional cell, and run from Γ up to the wave that doubles the primitive cell. A point with * is interpolated, which is least sure for the lowest branches, and can make a real mode imaginary. At ζ = 0 the longitudinal modes have their shift for that direction.", "Wavevectors q are in the reciprocal axes of the conventional cell. After ≡ comes the shortest equivalent one.", "The vibrations are calculated without spin–orbit coupling, which can shift them with such heavy atoms.", "The remaining notes are on the crystal's structure and ground state.", "The ground state's moments on uranium are the spins alone, without the orbital moments that spin–orbit coupling brings. The real moments on uranium, and their order, may be quite different, or they may vanish.", "In our tests on UO₂, CeO₂ and CeF₃, the gap in r²SCAN+U was about 1 to 3 eV too narrow (against the measured gaps in Chen and Kaltsoyannis, J. Phys. Chem. C 126, 11426, 2022; Lukens et al., Chemical Science, 2023; and Itoh et al., Journal of Luminescence, 2009).", "With spin–orbit coupling a gap in r²SCAN+U is usually too narrow, so it needn't be nearer the real one than the gap without.", "r²SCAN+U can choose the wrong magnetic order, or give one to a crystal that really has none."], "caution": "The crystal's structure or ground state is in some doubt; see the notes after the results.", "values": {"has_imaginary_modes": false, "highest_frequency_cm-1": 600, "optical_frequencies_at_gamma_cm-1": [53, 70, 80, 83, 96, 100, 100, 102, 115, 125, 145, 173, 173, 174, 176, 237, 246, 249, 280, 285, 289, 291, 300, 321, 332, 334, 339, 352, 380, 384, 386, 395, 591], "frequencies_at_zone_boundary_cm-1": {"q = (0, 0, 1/2)": [41, 45, 45, 56, 81, 83, 89, 90, 102, 104, 105, 114, 128, 133, 173, 174, 174, 176, 238, 243, 245, 281, 288, 293, 299, 303, 321, 332, 333, 339, 352, 381, 382, 399, 510, 591], "q = (1, 0, 0) ≡ (0, 1, 0)": [50, 53, 62, 70, 75, 78, 90, 94, 96, 101, 121, 128, 128, 129, 140, 150, 171, 198, 230, 242, 247, 267, 278, 300, 303, 304, 308, 334, 351, 353, 371, 375, 380, 422, 497, 597], "q = (1/2, 1/2, 0)": [52, 61, 63, 67, 74, 88, 92, 93, 110, 111, 115, 120, 126, 129, 131, 150, 172, 196, 230, 237, 246, 278, 283, 292, 304, 309, 319, 322, 339, 352, 376, 384, 391, 418, 487, 595], "q = (1, 0, 1/2) ≡ (0, 1, 1/2)": [53, 68, 69, 73, 76, 90, 92, 99, 105, 109, 119, 119, 119, 120, 127, 151, 175, 196, 230, 239, 244, 274, 279, 288, 301, 312, 313, 328, 332, 350, 389, 401, 416, 416, 451, 595], "q = (1/2, 1/2, 1/2)": [54, 64, 69, 72, 72, 79, 89, 90, 104, 107, 117, 118, 126, 127, 135, 151, 174, 198, 230, 239, 249, 268, 274, 287, 304, 307, 316, 321, 350, 350, 375, 400, 404, 418, 466, 597]}, "dispersion_cm-1": {"(ζ, 0, 0)": {"ζ = 0": [0, 0, 0, 57, 70, 81, 83, 96, 100, 100, 102, 115, 125, 146, 173, 173, 174, 191, 237, 246, 249, 280, 286, 289, 300, 321, 331, 332, 334, 339, 352, 384, 384, 395, 515, 591], "ζ = 1/2*": [52, 59, 62, 70, 79, 88, 91, 95, 103, 110, 113, 122, 123, 129, 132, 155, 181, 191, 234, 235, 242, 282, 284, 289, 299, 304, 318, 332, 350, 352, 363, 371, 393, 432, 485, 596], "ζ = 1": [50, 53, 62, 70, 75, 78, 90, 94, 96, 101, 121, 128, 128, 129, 140, 150, 171, 198, 230, 242, 247, 267, 278, 300, 303, 304, 308, 334, 351, 353, 371, 375, 380, 422, 497, 597]}, "(0, ζ, 0)": {"ζ = 0": [0, 0, 0, 53, 74, 80, 83, 96, 100, 100, 102, 115, 125, 145, 173, 174, 176, 190, 237, 246, 249, 280, 285, 291, 295, 321, 332, 334, 338, 339, 352, 379, 386, 395, 517, 591], "ζ = 1/2*": [29, 38, 59, 64, 71, 81, 86, 94, 95, 100, 107, 117, 131, 142, 150, 152, 189, 192, 234, 243, 247, 274, 287, 294, 296, 308, 317, 333, 342, 342, 379, 383, 385, 396, 509, 594], "ζ = 1": [50, 53, 62, 70, 75, 78, 90, 94, 96, 101, 121, 128, 128, 129, 140, 150, 171, 198, 230, 242, 247, 267, 278, 300, 303, 304, 308, 334, 351, 353, 371, 375, 380, 422, 497, 597]}, "(0, 0, ζ)": {"ζ = 0": [0, 0, 0, 54, 70, 83, 84, 96, 100, 100, 103, 115, 128, 166, 173, 173, 174, 176, 237, 246, 249, 280, 289, 290, 300, 300, 321, 332, 334, 339, 352, 380, 384, 395, 505, 591], "ζ = 1/4*": [25, 26, 52, 56, 65, 83, 86, 93, 95, 104, 105, 114, 128, 154, 173, 173, 175, 175, 238, 245, 247, 284, 286, 293, 294, 300, 331, 332, 333, 333, 353, 380, 383, 397, 508, 591], "ζ = 1/2": [41, 45, 45, 56, 81, 83, 89, 90, 102, 104, 105, 114, 128, 133, 173, 174, 174, 176, 238, 243, 245, 281, 288, 293, 299, 303, 321, 332, 333, 339, 352, 381, 382, 399, 510, 591]}}, "density_of_states": {"bin_width_cm-1": 40, "percent_of_modes": [1, 14, 17, 12, 6, 5, 7, 13, 8, 8, 3, 2, 1, 0, 3]}, "mean_frequency_cm-1": 225, "mean_frequency_by_element_cm-1": {"Rb": 90, "Sr": 146, "U": 148, "O": 331}, "debye_temperature_of_the_mean_frequency_K": 431, "widest_gap_cm-1": 74, "branch_groups": [{"branches": 18, "range_cm-1": [0, 198], "kinetic_energy_percent": {"Rb": 50, "Sr": 32, "U": 14}}, {"branches": 3, "range_cm-1": [229, 249], "kinetic_energy_percent": {"O": 96}}, {"branches": 14, "range_cm-1": [267, 517], "kinetic_energy_percent": {"O": 95}}, {"branches": 1, "range_cm-1": [591, 600], "kinetic_energy_percent": {"O": 99}}], "zero_point_energy_meV_per_atom": 41.8, "vibrational_free_energy_meV_per_atom": {"50 K": 41, "100 K": 38, "200 K": 21, "298 K": -5, "600 K": -126, "1000 K": -345}, "vibrational_entropy_J_per_K_mol_atoms": {"50 K": 3.5, "100 K": 10.1, "200 K": 21.4, "298 K": 29.8, "600 K": 46.1, "1000 K": 58.5}, "isochoric_heat_capacity_J_per_K_mol_atoms": {"50 K": 6.5, "100 K": 12.8, "200 K": 19.6, "298 K": 22.1, "600 K": 24.2, "1000 K": 24.7}, "isochoric_specific_heat_at_298_K_J_per_g_K": 0.346, "mean_on_site_force_constant_N_per_m": {"Rb": 46, "Sr": 126, "U": 474, "O": 113}, "rms_displacement_along_one_axis_at_298_K_Å": {"Rb": 0.122, "Sr": 0.084, "U": 0.067, "O": 0.093}, "rms_displacement_along_one_axis_at_0_K_Å": {"Rb": 0.05, "Sr": 0.039, "U": 0.027, "O": 0.06}, "rms_displacement_by_axis_at_298_K_Å": {"Rb": {"a": 0.132, "b": 0.121, "c": 0.116}, "Sr": {"a": 0.075, "b": 0.075, "c": 0.096}, "U": {"a": 0.063, "b": 0.063, "c": 0.074}, "O": {"a": 0.091, "b": 0.092, "c": 0.096}}}, "structure": {"cell": {"a": 6.329, "b": 10.949, "c": 6.827, "beta": 107.98}, "sites": [["Rb", "2a", 0, 0, 0], ["Rb", "4g", 0, 0.3303, 0], ["Sr", "4h", 0, 0.1665, 0.5], ["U", "2d", 0, 0.5, 0.5], ["O", "4i", 0.2712, 0, 0.6842], ["O", "8j", 0.2065, 0.3546, 0.6827]], "relaxed_in": "r²SCAN+U (U = 1 eV on uranium)", "starting_structure": "a calculated one from the Alexandria database"}, "ground_state": {"method": "r²SCAN+U", "program": "dft", "energy_above_hull_meV_per_atom": 0, "magnetic_order": "ferromagnetic", "kind_of_order_is_decided_in_this_method": false}, "notes_on_the_results": {"notes": ["The optical frequencies at Γ are without the shift of the longitudinal modes, which takes none above the highest.", "The zone's boundary is listed only where a wave doubles the cell. The softest mode there has 46% of its kinetic energy on U, 34% on Sr and 15% on O, and moves the atoms mostly along b.", "The forces are those of its calculated ferromagnetic order at 0 K.", "The remaining notes are on the crystal's structure and ground state.", "The magnetic order is undecided, since the lowest states are too close to rank with confidence.", "The gap depends on the order: in r²SCAN+U and on the same k-points, another state, with opposed spins and no net moment, has a gap that is 0.07 eV wider."]}, "run_times": {"this_property": ["r²SCAN+U single point (12 atoms, 96 k-points, spin-polarised): 66 s on 4 vCPUs (Intel Xeon).", "r²SCAN+U single point, 98 runs (spin-polarised): from 21 s (12 atoms, 96 k-points) to 3.5 min (24 atoms, 48 k-points) on 16 vCPUs, summing to 3.2 h.", "PBEsol+U single point, 5 runs (12 atoms, spin-polarised): from 13 s (3×3×3 k-mesh, light settings) to 83 s (180 k-points) on 4 vCPUs (Intel Xeon), summing to 2.8 min.", "PBEsol+U search for the lowest filling of the orbitals, 2 runs (12 atoms, 18 k-points, spin-polarised, light settings): 11 to 91 s each on 4 vCPUs (Intel Xeon).", "PBEsol+U relaxation (12 atoms, 45 k-points, spin-polarised, 6 steps): 36 s on 16 vCPUs (Intel Xeon).", "PBEsol+U single point with band energies, 2 runs (12 atoms, 180 k-points, spin-polarised): 9 s (bands at 97 k-points) and 19 s (bands at 28 k-points) on 16 vCPUs.", "PBEsol+U DFPT permittivity and Born charges with their ground state (12 atoms, 45 k-points, 144-point k-mesh for the field's response in a reduced basis, 320-point k-mesh for the sum of the electric susceptibility, spin-polarised): 3.6 min on 16 vCPUs (Intel Xeon).", "phonopy, phonon spectrum and thermal properties from given force constants (12 atoms): 3 s on 4 vCPUs (AMD EPYC).", "phonopy, phonon density of states from given force constants (12 atoms): 2 s on 4 vCPUs (AMD EPYC).", "phonopy, phonon dispersion from given force constants (12 atoms): 1 s on 4 vCPUs (AMD EPYC).", "Together these used 52 vCPU-hours."]}}